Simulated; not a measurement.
{"formula": "CsVMoF6", "space_group": "Imma", "property": "effective masses", "method": {"name": "r²SCAN+U without spin–orbit coupling or phonons, as the bare bands' conductivity masses, averaged over each edge's carriers at 300 K", "program": "The DFT code and BoltzTraP2 26.3.1"}, "notes": ["A carrier's mass is the harmonic mean over directions.", "The distance to the next band is the least at one k-point, among the states within 0.1 eV of the edge.", "A density-of-states mass is that of one band with both spins which would hold as many carriers.", "The moments are held in their order, which a real crystal may have lost at 300 K. Another order, even of nearly the same energy, can halve or double a heavy mass.", "Values are capped at 50 mₑ. A heavier mass is only rough, and the interpolation's noise can make it far too light.", "These masses can depend strongly on the U, and with the same U two codes differed by a quarter in one of our tests. Real carriers in such a crystal may hop as small polarons, which are left out.", "Coordinates of k are in the reciprocal axes of the conventional cell.", "The remaining notes are on the crystal's structure and ground state.", "The gap in r²SCAN+U may be too narrow, but a U on Mo or W can also open a gap in a crystal that is really a metal.", "r²SCAN+U can choose the wrong magnetic order, or give one to a crystal that really has none."], "caution": "Some of these results are doubtful; see the notes after them.", "structure": {"cell": {"a": 7.591, "b": 7.647, "c": 10.742}, "sites": [["Cs", "4e", 0, 0.25, 0.6048], ["V", "4c", 0.25, 0.25, 0.25], ["Mo", "4a", 0, 0, 0], ["F", "4e", 0, 0.25, 0.3216], ["F", "4e", 0, 0.25, 0.9228], ["F", "16j", 0.2011, 0.0505, 0.1222]], "relaxed_in": "r²SCAN+U (U = 1 eV on V and 2.7 eV on Mo)", "starting_structure": "a calculated one from the Alexandria database"}, "values": {"electron_mass_mₑ": 1.7, "electron_masses_by_direction_mₑ": {"along b": 0.61, "along a": 8.0, "along c": 18}, "electron_density_of_states_mass_mₑ": 2.2, "effective_density_of_conduction_states_at_300_K_per_cm3": 8e+19, "conduction_bottom_at": "zone-boundary point k = (0, 0, 1)", "distance_to_the_next_conduction_band_of_its_spin_eV": 0.34, "distance_to_the_conduction_bottom_of_the_other_spin_eV": 0.1, "hole_mass_mₑ": 6.3, "hole_masses_by_direction_mₑ": {"along a": 2.1, "along c": "over 50", "along b": "over 50"}, "hole_density_of_states_mass_mₑ": 8.0, "effective_density_of_valence_states_at_300_K_per_cm3": 5.7e+20, "valence_top_at": "zone-boundary point k = (0, 0, 1)", "distance_to_the_next_valence_band_of_its_spin_eV": 0.15, "distance_to_the_valence_top_of_the_other_spin_eV": "over 3"}, "ground_state": {"method": "r²SCAN+U", "program": "dft", "energy_above_hull_meV_per_atom": 18, "magnetic_order": "ferromagnetic", "kind_of_order_is_decided_in_this_method": false}, "notes_on_the_results": {"notes": ["Holes, whose edge lies at the zone-boundary point k = (0, 0, 1): 2.13 mₑ along a, 340 along c and 590 along b, with a harmonic mean of 6.34. Their density-of-states mass, that of one band with both spins which would hold as many carriers as all their valleys do, is 8.03 mₑ. At the edge's own wavevector, the next band of its spin lies 0.27 eV lower. Among the states within 0.1 eV of the edge, that vertical distance falls to about 0.15 eV. The other spin's edge lies about 5.39 eV lower.", "HSE06 puts the conduction bottom at Γ, so the electrons' masses may differ from these.", "The remaining notes are on the crystal's structure and ground state.", "The lowest calculated mixture of competing phases rests on the fitted energy of Mo, with which that metal's compounds are usually off by 0.1 eV for each of its atoms, and seldom by over 0.3. Alloys and other metal-rich compounds of Mo are left out in r²SCAN+U, and one of them might lower the mixture.", "The magnetic order is undecided, since the lowest states are too close to rank with confidence."], "on_the_method": {"known_error": "We have no test on magnets or on bands as narrow as its holes', whose masses depend strongly on the functional and the U, and whose real carriers often hop as small polarons."}}, "run_times": {"this_property": ["r²SCAN+U single point with band energies, 5 runs (18 atoms, 128 k-points, spin-polarised): from 23 s (bands at 38 k-points) to 79 s (bands at 320 k-points) on 16 vCPUs (Intel Xeon), summing to 4.2 min.", "BoltzTraP2, band interpolation and Boltzmann transport (18 atoms, 9 bands, 493 irreducible k-points): 6 s on 4 vCPUs (AMD EPYC).", "Together these used 67 vCPU-minutes."]}}